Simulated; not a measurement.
{"formula": "AgPSe3F6", "space_group": "C2/m", "property": "Seebeck coefficient against doping and temperature", "of": {"carriers": "holes"}, "method": {"name": "Boltzmann equation at a constant relaxation time, on HSE06's bands with spin–orbit coupling, as our own script fitted them to its levels and r²SCAN's", "program": "The DFT code and BoltzTraP2 26.3.1", "known_error": "In our only tests with gaps over 1 eV in r²SCAN, on three oxides and TiCoSb, whose gaps reach 2.2 eV, it fell short of all 14 measured coefficients, typically by a third."}, "notes": ["BoltzTraP2 interpolated the bands from 121 k-points that symmetry leaves distinct, and misses further points near the edges by about 1 meV.", "Each mass is that of one parabolic band with as many holes and the same conductivity or Seebeck coefficient.", "The values without an axis are for grains of all orientations side by side. In so low a symmetry the axes are the conductivity's principal ones, which are found anew at each doping and temperature.", "While one sign of carrier conducts, the coefficient depends on how the relaxation time changes with energy, and not on its length. The second set of values has scattering in proportion to the density of states, which in doped crystals missed measurements by more, nearly always falling short, and sometimes had the wrong sign.", "Doping only moves the Fermi level in the static crystal's bands, which is crude at 10²¹ per cm³. Phonon drag and polarons are left out, and whether the crystal can be so doped or so heated isn't calculated.", "The remaining notes are on the crystal's structure and ground state.", "r²SCAN+rVV10 puts Cu's and Ag's filled d levels too high, so such a compound's gap is typically 1 to 2 eV too narrow, and can close."], "caution": "Some of these results are doubtful; see the notes after them.", "structure": {"cell": {"a": 9.12, "b": 14.972, "c": 5.209, "beta": 92.09}, "sites": [["Ag", "2a", 0, 0, 0], ["Ag", "2d", 0, 0.5, 0.5], ["P", "4g", 0, 0.3265, 0], ["Se", "4i", 0.2245, 0, 0.6209], ["Se", "8j", 0.1118, 0.1215, 0.3958], ["F", "8j", 0.0899, 0.3288, 0.2727], ["F", "8j", 0.1073, 0.2513, 0.8945], ["F", "8j", 0.1088, 0.4046, 0.8962]], "relaxed_in": "r²SCAN+rVV10", "starting_structure": "a guess, made by putting other elements into another crystal's structure, and relaxing or resizing it with learned potentials"}, "values": {"net_doping_per_cm3": [1e+18, 1e+19, 1e+20, 1e+21], "seebeck_coefficient_microvolt_per_K": {"300 K": [634, 437, 246, 87], "600 K": [731, 533, 337, 156], "900 K": [781, 583, 385, 195]}, "seebeck_coefficient_with_scattering_by_density_of_states_microvolt_per_K": {"300 K": [558, 362, 176, 71], "600 K": [680, 482, 289, 131], "900 K": [747, 549, 353, 176]}, "seebeck_coefficient_by_axis_microvolt_per_K": {"best conducting": {"300 K": [655, 457, 266, 98], "600 K": [735, 537, 340, 148], "900 K": [772, 573, 375, 183]}, "second": {"300 K": [601, 403, 208, 28], "600 K": [776, 579, 386, 232], "900 K": [847, 649, 451, 254]}, "third": {"300 K": [612, 415, 225, 91], "600 K": [664, 466, 267, 68], "900 K": [696, 497, 298, 96]}}, "conductivity_over_relaxation_time_1e18_per_ohm_m_s": {"300 K": [0.008, 0.079, 0.75, 5.5], "600 K": [0.006, 0.06, 0.58, 5.2], "900 K": [0.0054, 0.054, 0.53, 5.0]}, "conductivity_over_relaxation_time_by_axis_1e18_per_ohm_m_s": {"best conducting": {"300 K": [0.014, 0.14, 1.4, 12], "600 K": [0.012, 0.12, 1.2, 11], "900 K": [0.01, 0.1, 1.0, 9.7]}, "second": {"300 K": [0.0058, 0.058, 0.53, 2.4], "600 K": [0.0032, 0.032, 0.32, 3.1], "900 K": [0.0039, 0.039, 0.39, 4.1]}, "third": {"300 K": [0.0042, 0.041, 0.38, 2.2], "600 K": [0.0029, 0.029, 0.28, 1.7], "900 K": [0.0018, 0.018, 0.18, 1.2]}}, "fermi_level_below_the_valence_band_top_eV": {"300 K": [-0.13, -0.07, 0.0, 0.09], "600 K": [-0.32, -0.2, -0.08, 0.07], "900 K": [-0.53, -0.35, -0.17, 0.04]}, "conductivity_mass_in_electron_masses": {"300 K": [3.5, 3.6, 3.7, 5.1], "600 K": [4.7, 4.7, 4.8, 5.5], "900 K": [5.3, 5.3, 5.3, 5.6]}, "seebeck_mass_in_electron_masses": {"300 K": [3.0, 3.0, 3.0, 3.0], "600 K": [3.1, 3.1, 3.2, 3.2], "900 K": [3.1, 3.1, 3.1, 3.1]}, "highest_power_factor_over_relaxation_time_1e10_W_per_m_K2_s": {"300 K": 5.6, "600 K": 13, "900 K": 19}, "doping_at_that_power_factor_per_cm3": {"300 K": 3e+20, "600 K": 1e+21, "900 K": 1e+21}, "seebeck_coefficient_at_that_power_factor_microvolt_per_K": {"300 K": 158, "600 K": 156, "900 K": 195}, "gap_of_these_bands_eV": 2.82}, "ground_state": {"method": "r²SCAN+rVV10", "program": "dft", "energy_above_hull_meV_per_atom": 0, "magnetic_order": "none"}, "notes_on_the_results": {"notes": ["The bands are r²SCAN's, corrected by a fit to HSE06's own levels at 36 k-points. Near the edges the fit misses a point that is left out of it by about 4 meV, on average.", "The bands have a gap of 2.82 eV, against a gap of 1.99 eV in r²SCAN with spin–orbit coupling.", "Within 0.3 eV of their top, the valence bands have maxima at the zone-boundary point k = (0, 1, 0) (one valley) and at the zone-boundary point k = (0, 1, 0) (one valley, 0.18 eV lower). Here k is in the reciprocal axes of the conventional cell. Valleys with a barrier of under 15 meV between them count as one.", "The highest power factor is sought among the dopings of 10¹⁷ to 10²¹ per cm³ that give the coefficient the carriers' own sign, and leave the Fermi level within 0.5 eV of the gap. At 600 and 900 K it is still rising at one of those limits."]}, "run_times": {"this_property": ["r²SCAN single point (22 atoms, 36 k-points): 15 s on 4 vCPUs (AMD EPYC).", "r²SCAN single point (22 atoms, 120 k-points): 11 s on 16 vCPUs (AMD EPYC).", "r²SCAN single point with band energies (22 atoms, 36 k-points, bands at 64 k-points): 14 s on 16 vCPUs (AMD EPYC).", "r²SCAN single point with band energies, 2 runs (22 atoms, 36 k-points): 16 s (bands at 6 k-points) and 23 s (bands at 10 k-points) on 4 vCPUs (AMD EPYC).", "r²SCAN+SOC single point with band energies, 4 runs (22 atoms, 36 k-points): from 29 s (bands at 6 k-points) to 72 s (bands at 61 k-points) on 16 vCPUs (Intel Xeon), summing to 3.6 min.", "Gaussian-process model of a hybrid's correction to the bands, 3 runs: 1 s each on 4 vCPUs (Intel Xeon), summing to 3 s.", "HSE06+SOC single point with band energies, 5 runs (22 atoms, 12 k-points, bands at 6 k-points, light settings): 73 s to 3.4 min each on 32 vCPUs, summing to 12 min.", "BoltzTraP2, band interpolation and Boltzmann transport (22 atoms, 11 bands, 121 irreducible k-points): 7 s on 4 vCPUs (Intel Xeon).", "BoltzTraP2, band interpolation and search for valleys (22 atoms, 11 bands, 121 irreducible k-points): 2 s on 4 vCPUs (Intel Xeon).", "Together these used 7.7 vCPU-hours."]}}